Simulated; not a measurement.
{"material": "A free film of tetragonal (P4₂/nmc) HfO2 with (001) faces, 6 layers of cations thick, at its crystal's own lattice, bare", "series": ["A free film of HfO2, about 1.5 nm thick, at its crystal's own lattice, bare. What changes is the phase and its face.", "A free film of HfO2 with faces that come from the fluorite cube's {100}, 6 layers of cations thick, at its crystal's own lattice, bare. What changes is the phase and its face.", "A free film of a compound in the phase tetragonal (P4₂/nmc) with (001) faces, 6 layers of cations thick, at its crystal's own lattice, bare. What changes is the compound.", "A free film of tetragonal (P4₂/nmc) HfO2 with (001) faces, at its crystal's own lattice, bare. What changes is the thickness.", "A free film of tetragonal (P4₂/nmc) HfO2 with (001) faces, 6 layers of cations thick, bare. What changes is the strain.", "A free film of tetragonal (P4₂/nmc) HfO2 with (001) faces, 6 layers of cations thick, at its crystal's own lattice, with both faces ended alike. What changes is the ending.", "A free film of tetragonal (P4₂/nmc) HfO2 with (001) faces, 6 layers of cations thick, at its crystal's own lattice, bare. What changes is the cell, in which a larger one allows more reconstructions."], "method": "Plane-wave PAW DFT in VASP 6.6.1, with static nuclei and a 600 eV cutoff, on a neutral periodic film of Hf12O24 with 14 Å of vacuum and a dipole correction. It was cut from the crystal's r²SCAN+rVV10 structure (indexed on a cell of 3.565, 3.565 and 5.157 Å at 90.0°, 90.0° and 90.0°), with a face of 5.042 × 5.042 Å at 90.0°. Energies are on a 2×2 k-mesh that is shifted off Γ. Levels are on a 2×2 one with Γ, which can miss a band's edge, and so are HSE06's energies, as differences from r²SCAN+rVV10's. One-shot HSE06 is HSE06's energy and levels on r²SCAN+rVV10's orbitals, without self-consistency. There is no vibrational energy, substrate or electrode. The learned potential PET-MAD, with an electrostatic term of ours, relaxed 153 arrangements of a face on 1 cut between the layers of cations, with the inside held, and then 14 whole films. It also relaxed 6 starts made from the forms that like films take at another thickness or strain, in a smaller cell or in a like compound. With steps from PET-MAD, r²SCAN+rVV10 relaxed 2 structures, and this is the lowest that keeps the phase. The others ended -0.60 eV from it. No larger cell was searched, and no other phase unless this film or a like one fell into it. Every atom was free, with no symmetry. The other functionals' values are single points on that structure and on its crystal's. By our own marks, a film keeps its phase if at most a twentieth of its middle layers' bonds break, as few are new, and as vectors they lie within 0.3 Å of the crystal's on average, and keep 40% of the differences between their lengths. A bond that moves by over 1.2 Å counts as broken.", "known_errors": ["r²SCAN+rVV10's bare surface energies, as means over Wulff shapes, against 17 measured on oxides, nearly all by calorimetry on powders: 28% off on average (our mark is 25%), and 7 are too large in size; the changes between them are 79% off (mark 50%), and 37 of 49 go the right way. This missed our marks. The measurements disagree too: monoclinic ZrO2 has 3.45 J/m² by its heat of solution (Radha et al., 2009), and 1.93 by that of adsorbing water (Drazin and Castro, 2015).", "r²SCAN+rVV10's shifts of the outer atoms, against 18 from diffraction on TiO2, Al2O3, MgO and ZnO: 64% off on average (our mark is 40%), and 12 are too large in size; 16 of 18 have the right sign. This missed our marks.", "The crystals' ionisation energies in HSE06, one-shot or self-consistent, against 9 from photoemission on oxides and GaN: 7% off on average (our mark is 10%), and 3 are too large in size; the changes between them are 71% off (mark 50%), and 24 of 27 go the right way. This missed our marks.", "A search with twice the effort, from another seed, found a lower form, by over 0.02 J/m², in 0 of 40 bare films that keep their phase. The largest gain was 0.00 J/m², or 0% of their mean surface energy.", "The records give the forms so found, but a film with no such start may have missed as much.", "In PBEsol, Quantum ESPRESSO's energies for each area differ from VASP's by 1.1% on average, in 82 of our bare films.", "On average over the 348 of our bare HfO2 films that had both, one-shot HSE06 differs from self-consistent HSE06 by 0.3% in the energy for each area, +0.05 eV (+0.6%) in the ionisation energy and +0.13 eV (+2.5%) in the gap.", "Another code, our DFT code, with its own PAW files, puts the polar, antipolar and tetragonal crystals' r²SCAN+rVV10 energies over the monoclinic's within 2.1 meV per cation of VASP's, and within 3.5%."], "doubts": ["Some of these results are doubtful; see the notes after them."], "thickness_at_the_crystal's_density_nm": 1.55, "r²SCAN+rVV10_phase": "Of the 48 bonds that its middle has as cut, it has broken 0, and it has made 0 new. As vectors they lie 0.05 Å from the crystal's, and have 119% of the differences between their lengths. The coordination there is 6.3. So it keeps its phase. It is only metastable, as another film that was found lies 0.60 eV a cell (50 meV per cation) lower in r²SCAN+rVV10, at the same lattice. Of the 48 bonds that that one's middle has as cut, it has broken 6, and it has made 0 new. As vectors they lie 0.53 Å from the crystal's, and have 160% of the differences between their lengths. The coordination there is 6.5. So it has left its phase, as it was cut. Of the compound's crystals that we calculated, each turned and strained to fit, the nearest to its middle is monoclinic (P2₁/c), with the atoms a root-mean-square 0.19 Å off, and the next is non-polar orthorhombic (Pbcn), at 0.32 Å. That is no close fit.", "energies": {"about": "The film's energy over that of its crystal, for the area of its two faces, so it's their mean.", "surface_energy_J_per_m2": {"r²SCAN+rVV10": 1.775, "r²SCAN": 1.486, "PBEsol": 1.444, "LDA": 1.748, "one-shot HSE06": 1.333, "HSE06": 1.329, "spread_as_percent_of_the_main_value": 25}, "the_compound's_usual_phase": "monoclinic (P2₁/c)", "the_film's_energy_over_that_phase's_crystal_meV_per_cation": {"r²SCAN+rVV10": 597.1, "r²SCAN": 540.4, "PBEsol": 516.6, "LDA": 576.9, "one-shot HSE06": 507.9, "HSE06": 506.2}, "its_own_crystal's_part_of_that_meV_per_cation": {"r²SCAN+rVV10": 127.8, "r²SCAN": 147.5, "PBEsol": 134.8, "LDA": 114.6, "one-shot HSE06": 155.5, "HSE06": 154.7}}, "r²SCAN+rVV10_stress": {"about": "The film's stress beyond its crystal's, as the mean of its two faces. It's positive where a face would shrink, and x is along the cell's first axis.", "surface_stress_N_per_m": {"xx": 1.98, "yy": 1.98, "xy": -6.07}}, "levels_eV": {"the_top's_vacuum_over_the_bottom's": {"r²SCAN+rVV10": 0.0, "r²SCAN": 0.0, "PBEsol": 0.0, "LDA": 0.0, "HSE06": 0.0}, "about_the_edges": "Against the vacuum beside each face. The film's own edges are its last filled and first empty levels, wherever in the film they lie. The crystal's edges are those of the bulk, placed by the mean potential at the middle layers' cations, so they leave out surface states and confinement.", "the_film's_own_edges": {"r²SCAN+rVV10": {"top": {"ionisation_energy": 7.68, "electron_affinity": 3.45}, "bottom": {"ionisation_energy": 7.68, "electron_affinity": 3.45}, "gap": 4.23}, "one-shot HSE06": {"top": {"ionisation_energy": 8.46, "electron_affinity": 2.96}, "bottom": {"ionisation_energy": 8.46, "electron_affinity": 2.96}, "gap": 5.5}, "HSE06": {"top": {"ionisation_energy": 8.41, "electron_affinity": 3.04}, "bottom": {"ionisation_energy": 8.41, "electron_affinity": 3.03}, "gap": 5.38}}, "the_crystal's_edges": {"r²SCAN+rVV10": {"top": {"ionisation_energy": 8.31, "electron_affinity": 3.14}, "bottom": {"ionisation_energy": 8.31, "electron_affinity": 3.14}, "gap": 5.17}, "one-shot HSE06": {"top": {"ionisation_energy": 9.02, "electron_affinity": 2.67}, "bottom": {"ionisation_energy": 9.02, "electron_affinity": 2.67}, "gap": 6.35}, "HSE06": {"top": {"ionisation_energy": 9.05, "electron_affinity": 2.8}, "bottom": {"ionisation_energy": 9.04, "electron_affinity": 2.79}, "gap": 6.25}}}, "r²SCAN+rVV10_structure": {"about": "Coordinations are Hoppe's effective ones, with their weighted bond lengths. An anion's charge is Bader's, with its hydrogens'. A face's anions are those down to 1.2 Å under its outer layer of cations.", "space_group_within_0.05_A": "Pmn2_1", "its_cut_leaves_two_like_faces": true, "the_crystal": {"coordination": 6.8, "bond_A": 2.143, "bader_charge_e": 2.67, "anions": ["8 O on 4 cations at 2.21 Å, -1.33 e"]}, "layers_of_cations_from_the_top": {"coordination": [4.6, 5.8, 6.3, 6.3, 5.8, 4.6], "bond_A": [2.039, 2.101, 2.123, 2.123, 2.101, 2.039], "bader_charge_e": [2.59, 2.65, 2.66, 2.66, 2.65, 2.59]}, "spacings_between_them_A": [2.633, 2.6, 2.594, 2.6, 2.635], "their_changes_from_the_crystal's_percent": [2.1, 0.8, 0.6, 0.8, 2.2], "each_face's_anions_and_any_foreign_ones_inside": {"top": ["2 O on 2 cations at 2.01 Å, -1.26 e", "2 O on 3 cations at 2.12 Å, -1.32 e"], "bottom": ["2 O on 2 cations at 2.01 Å, -1.26 e", "2 O on 3 cations at 2.12 Å, -1.32 e"]}, "cell_A": [[5.042, 0.0, 0.0], [0.0, 5.042, 0.0], [0.0, 0.0, 28.9]], "fractional_positions": {"O": "0.2206 0.7783 0.7584; 0.7206 0.2783 0.7584; 0.2259 0.2731 0.6938; 0.7259 0.7731 0.6938; 0.7346 0.2644 0.6683; 0.2345 0.7644 0.6683; 0.7490 0.7499 0.6006; 0.2490 0.2499 0.6005; 0.7501 0.2489 0.5795; 0.2501 0.7489 0.5795; 0.2523 0.2470 0.5100; 0.7523 0.7470 0.5100; 0.2522 0.7470 0.4900; 0.7522 0.2470 0.4900; 0.2496 0.2489 0.4205; 0.7496 0.7489 0.4205; 0.2485 0.7500 0.3995; 0.7485 0.2501 0.3995; 0.2338 0.2650 0.3317; 0.7338 0.7651 0.3317; 0.2247 0.7742 0.3062; 0.7247 0.2742 0.3062; 0.2190 0.2800 0.2416; 0.7190 0.7800 0.2416", "Hf": "0.4688 0.5302 0.7260; 0.9688 0.0302 0.7260; 0.5006 0.9983 0.6349; 0.0007 0.4983 0.6349; 0.5002 0.4992 0.5449; 0.0001 0.9992 0.5449; 0.4998 0.9995 0.4551; 0.9998 0.4995 0.4551; 0.0004 0.9986 0.3652; 0.5004 0.4986 0.3652; 0.4670 0.0319 0.2740; 0.9670 0.5319 0.2740"}}, "notes_on_the_results": {"doubts": ["Any faces with which it leaves its phase are passed over, so its faces needn't be those that it has at other thicknesses.", "No barrier towards the lower film was calculated, so this one may only rest on a shoulder on the way there."]}, "run_times": ["a crystal's r²SCAN+rVV10 relaxation in VASP, with steps from PET-MAD, 6 runs (12 atoms): 264 to 519 s each on 8 vCPUs (AMD EPYC).", "a search of the faces with the learned potential PET-MAD, 2 runs (36 atoms): 180 to 396 s each on 16 vCPUs (AMD EPYC, Intel Xeon).", "a film's r²SCAN+rVV10 relaxation in VASP, with steps from PET-MAD, 2 runs (36 atoms): 485 to 1,573 s each on 16 vCPUs (AMD EPYC).", "relaxations with the learned potential PET-MAD, 2 runs (36 atoms): 40 to 46 s each on 8 vCPUs (AMD EPYC, Intel Xeon).", "a film's single points in VASP, in r²SCAN+rVV10, r²SCAN, PBEsol and the LDA, with Bader's charges by critic2 (36 atoms): 533 s on 16 vCPUs (AMD EPYC).", "a film's one-shot HSE06 single point in VASP, after one in r²SCAN+rVV10 (36 atoms): 317 s on 16 vCPUs (AMD EPYC).", "a film's HSE06 single point in VASP, after one in r²SCAN+rVV10 (36 atoms): 1,336 s on 32 vCPUs (Intel Xeon).", "a crystal's single points in VASP, in r²SCAN+rVV10, r²SCAN, PBEsol and the LDA, with Bader's charges by critic2, 2 runs (12 atoms): 239 to 288 s each on 8 vCPUs (AMD EPYC).", "a crystal's one-shot HSE06 single point in VASP, after one in r²SCAN+rVV10, 3 runs (12 atoms): 135 to 173 s each on 8 vCPUs (AMD EPYC).", "a crystal's HSE06 single point in VASP, after one in r²SCAN+rVV10 (12 atoms): 555 s on 16 vCPUs (AMD EPYC).", "a crystal's HSE06 single point in VASP, after one in r²SCAN+rVV10, 2 runs (12 atoms): 583 to 947 s each on 32 vCPUs (AMD EPYC).", "a crystal's r²SCAN+rVV10 relaxation in VASP, with steps from PET-MAD, 3 runs (12 to 24 atoms): 415 to 482 s each on 16 vCPUs (AMD EPYC).", "a crystal's single points in VASP, in r²SCAN+rVV10, r²SCAN, PBEsol and the LDA, with Bader's charges by critic2 (12 atoms): 176 s on 16 vCPUs (AMD EPYC)."]}